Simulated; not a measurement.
{"series": "Al(CH3)2Cl2* + Ti(CH3)Cl2* → Ti(CH3)2Cl2* + Al(CH3)Cl2*, on the clean faces of conductors", "what_changes": "the face", "about": "These values are gathered from the members' own records, and the series may have further members that aren't given here. A pair of members is compared in the methods that have both. The methods disagree on it if two put it in opposite orders, each by more than any stated margin, and it's otherwise too close to tell if one is within that margin. Signs are counted likewise. A percentage is null where the mean size is within the margin. Agreement between methods doesn't show that they're right.", "quantities": [{"quantity": "the reaction's energy, in eV", "methods_and_checks": ["Plane-wave PAW DFT. rev-vdW-DF2 made the structures and vibrations, from starts that learned potentials proposed, and r²SCAN+rVV10, optB88-vdW and RPBE are single points on those structures. optB88-vdW is close kin to rev-vdW-DF2, so their agreement shows little, and RPBE has no dispersion, so it binds large fragments too weakly. A star marks what is adsorbed. Each fragment is alone in its cell on a clean face, where a film that grows is crowded and rough. Energies are electronic, with no zero-point energy unless they say so. Against 9 binding energies of H, O and small molecules on Ru, Rh and Ir, derived from measurements, the mean absolute error was 0.33 eV (29% of the mean size) in rev-vdW-DF2, 0.49 (43%) in r²SCAN+rVV10, 0.33 (29%) in optB88-vdW and 0.29 (25%) in RPBE. In rev-vdW-DF2, all of them were too strong. RPBE's error is mostly that of NH₃ and two alkanes, which it binds too weakly or not at all. In rev-vdW-DF2, 7 differences between them of over 0.2 eV (0.61 on average) were 25% off, and 100% had the right sign. So rev-vdW-DF2 missed our pass mark (0.2 eV and 25%, with differences under 50% off and 85% right in sign). Trends between faces are barely tested. No measured case had a halogen, a precursor or a large ligand, or was on Mo or a compound. In all 26 whole reactions that were checked against tabulated enthalpies (of metal halides, carbonyls and RuO₄), all four methods put the way from the gaseous precursor to the film too far uphill, by a mean 1.6 to 1.9 eV a molecule (47% to 57% of the mean size). Their spread doesn't show this error, and how it's shared among the steps is unknown."], "members": [{"member": "Al₃Ti(110)", "note": "Ti(CH3)Cl2* has a moment in r²SCAN+rVV10 that differs from rev-vdW-DF2's by over 2 μB, so that energy may include the slab's own magnetism.", "rev-vdW-DF2": -0.65, "r²SCAN+rVV10": -0.64, "optB88-vdW": -0.51, "RPBE": -0.24}, {"member": "γ-TiAl(110)", "note": "Ti(CH3)Cl2* has a moment, but r²SCAN+rVV10 would make the whole slab a magnet. So that method ran without spin, and its energy includes rev-vdW-DF2's change with spin, of -0.01 eV. Ti(CH3)Cl2* has a moment in RPBE that differs from rev-vdW-DF2's by over 2 μB, so that energy may include the slab's own magnetism.", "rev-vdW-DF2": -0.59, "r²SCAN+rVV10": -0.76, "optB88-vdW": -0.47, "RPBE": -0.2}], "agreement": {"margin": 0.05, "all methods but RPBE": {"on_each_member's_sign": {"agree": 2, "disagree": 0}, "on_each_pair's_order": {"agree": 0, "disagree": 1}}, "all methods": {"on_each_member's_sign": {"agree": 2, "disagree": 0}, "on_each_pair's_order": {"agree": 0, "disagree": 1}}, "r²SCAN+rVV10 against rev-vdW-DF2": {"on_each_member's_sign": {"agree": 2, "disagree": 0}, "on_each_pair's_order": {"agree": 0, "disagree": 1}, "mean_difference": -0.08, "mean_absolute_difference_as_percent_of_the_mean_size": 14.5, "mean_absolute_difference_in_changes_between_members_as_percent_of_their_mean_size": 300.0}, "optB88-vdW against rev-vdW-DF2": {"on_each_member's_sign": {"agree": 2, "disagree": 0}, "on_each_pair's_order": {"agree": 0, "disagree": 0, "too_close_to_tell": 1}, "mean_difference": 0.13, "mean_absolute_difference_as_percent_of_the_mean_size": 21.0, "mean_absolute_difference_in_changes_between_members_as_percent_of_their_mean_size": 33.3}, "RPBE against rev-vdW-DF2": {"on_each_member's_sign": {"agree": 2, "disagree": 0}, "on_each_pair's_order": {"agree": 0, "disagree": 0, "too_close_to_tell": 1}, "mean_difference": 0.4, "mean_absolute_difference_as_percent_of_the_mean_size": 64.5, "mean_absolute_difference_in_changes_between_members_as_percent_of_their_mean_size": 33.3}}}, {"quantity": "the barrier, as the rise from the reactants to the highest of them, the top and the products, in eV", "methods_and_checks": ["Plane-wave PAW DFT. rev-vdW-DF2 made the structures and vibrations, from starts that learned potentials proposed, and r²SCAN+rVV10, optB88-vdW and RPBE are single points on those structures. optB88-vdW is close kin to rev-vdW-DF2, so their agreement shows little, and RPBE has no dispersion, so it binds large fragments too weakly. A star marks what is adsorbed. Each fragment is alone in its cell on a clean face, where a film that grows is crowded and rough. Energies are electronic, with no zero-point energy unless they say so. Against 15 barriers of small molecules on Ru, Rh, Ir and NiAl, derived from measurements (three are those of functionals that match molecular beams, one of them RPBE), the mean absolute error was 0.41 eV (46% of the mean size) in rev-vdW-DF2, 0.50 (55%) in r²SCAN+rVV10, 0.35 (39%) in optB88-vdW and 0.16 (18%) in RPBE. On average rev-vdW-DF2 put the 7 from the gas 0.56 eV (77%) too low, the 5 splittings on the surface 0.29 eV (31%) too low and the 3 recombinations 0.28 eV (22%) too high. In rev-vdW-DF2, 29 differences between them of over 0.2 eV (0.87 on average) were 58% off, and 86% had the right sign. So rev-vdW-DF2 missed our pass mark (0.2 eV and 25%, with differences under 50% off and 85% right in sign). RPBE met it. Trends between faces are barely tested. No measured case had a halogen, a precursor or a large ligand, or was on Mo or a silicide. In all 26 whole reactions that were checked against tabulated enthalpies (of metal halides, carbonyls and RuO₄), all four methods put the way from the gaseous precursor to the film too far uphill, by a mean 1.6 to 1.9 eV a molecule (47% to 57% of the mean size). Their spread doesn't show this error, and how it's shared among the steps is unknown."], "members": [{"member": "Al₃Ti(110)", "note": "On the lowest proposed path DFT couldn't converge this step's saddle, so the barrier is only an estimate, which may be too high or too low. Ti(CH3)Cl2* has a moment in r²SCAN+rVV10 that differs from rev-vdW-DF2's by over 2 μB, so that energy may include the slab's own magnetism. ", "rev-vdW-DF2": 0.73, "r²SCAN+rVV10": 0.83, "optB88-vdW": 0.73, "RPBE": 1.1}, {"member": "γ-TiAl(110)", "note": "On the lowest proposed path DFT couldn't converge this step's saddle, so the barrier is only an estimate, which may be too high or too low. Ti(CH3)Cl2* has a moment, but r²SCAN+rVV10 would make the whole slab a magnet. So that method ran without spin, and its energy includes rev-vdW-DF2's change with spin, of -0.01 eV. Ti(CH3)Cl2* has a moment in RPBE that differs from rev-vdW-DF2's by over 2 μB, so that energy may include the slab's own magnetism. ", "rev-vdW-DF2": 0.78, "r²SCAN+rVV10": 0.74, "optB88-vdW": 0.79, "RPBE": 1.05}], "agreement": {"margin": 0.05, "all methods but RPBE": {"on_each_member's_sign": {"agree": 2, "disagree": 0}, "on_each_pair's_order": {"agree": 0, "disagree": 1}}, "all methods": {"on_each_member's_sign": {"agree": 2, "disagree": 0}, "on_each_pair's_order": {"agree": 0, "disagree": 1}}, "r²SCAN+rVV10 against rev-vdW-DF2": {"on_each_member's_sign": {"agree": 2, "disagree": 0}, "on_each_pair's_order": {"agree": 0, "disagree": 0, "too_close_to_tell": 1}, "mean_difference": 0.03, "mean_absolute_difference_as_percent_of_the_mean_size": 9.3, "mean_absolute_difference_in_changes_between_members_as_percent_of_their_mean_size": 280.0}, "optB88-vdW against rev-vdW-DF2": {"on_each_member's_sign": {"agree": 2, "disagree": 0}, "on_each_pair's_order": {"agree": 0, "disagree": 0, "too_close_to_tell": 1}, "mean_difference": 0.005, "mean_absolute_difference_as_percent_of_the_mean_size": 0.7, "mean_absolute_difference_in_changes_between_members_as_percent_of_their_mean_size": 20.0}, "RPBE against rev-vdW-DF2": {"on_each_member's_sign": {"agree": 2, "disagree": 0}, "on_each_pair's_order": {"agree": 0, "disagree": 0, "too_close_to_tell": 1}, "mean_difference": 0.32, "mean_absolute_difference_as_percent_of_the_mean_size": 42.4, "mean_absolute_difference_in_changes_between_members_as_percent_of_their_mean_size": 200.0}}}]}